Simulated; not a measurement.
{"formula": "BaCuSb2", "space_group": "P4/nmm", "property": "relaxed structure and formation energy", "method": {"name": "r²SCAN+rVV10", "program": "dft"}, "notes": ["A learned potential took the relaxation's first steps, and DFT finished it. No distortion of lower symmetry was looked for, except any that an order of spins or orbitals brings, so the crystal may be unstable against one.", "The values with spin–orbit coupling rest on a further run, with no atom moved. All the others leave it out.", "The hull is built from a list of measured and predicted phases of these elements, in the same method. Most of those were relaxed by a learned potential and then loosely by DFT, which in a few left the potential's cell as it was.", "In our tests the cohesive energies of 22 transition metals missed by 0.4 eV per atom on average, and a compound carries its elements' errors in proportion.", "The states at the Fermi level are averaged over about 0.1 eV.", "A label such as Sb1 counts that element's sites, in the structure's order.", "The formation energy is relative to bcc Ba, fcc Cu and rhombohedral Sb."], "structure": {"origin_choice": 2, "cell": {"a": 4.465, "c": 11.453}, "sites": [["Ba", "2c", 0.25, 0.25, 0.2477], ["Cu", "2a", 0.75, 0.25, 0], ["Sb", "2b", 0.75, 0.25, 0.5], ["Sb", "2c", 0.25, 0.25, 0.8833]], "relaxed_in": "r²SCAN+rVV10", "before_relaxation": {"source": "a calculated one from the Alexandria database", "space_group": "P4/nmm", "origin_choice": 2, "cell": {"a": 4.522, "c": 11.548}, "sites": [["Ba", "2c", 0.25, 0.25, 0.2467], ["Cu", "2a", 0.75, 0.25, 0], ["Sb", "2b", 0.75, 0.25, 0.5], ["Sb", "2c", 0.25, 0.25, 0.8823]]}}, "values": {"formation_energy_eV_per_atom": -0.633, "energy_above_hull_meV_per_atom": 54, "cohesive_energy_eV_per_atom": 3.62, "band_gap_eV": 0.0, "states_at_fermi_level_per_eV_per_atom": 0.51, "unenhanced_sommerfeld_coefficient_mJ_per_K2_per_mol_of_atoms": 1.21, "density_g_per_cm3": 6.46, "volume_Å3_per_atom": 28.55, "magnetic_order": "none", "formation_energy_with_spin_orbit_eV_per_atom": -0.638, "band_gap_with_spin_orbit_eV": 0.0, "states_at_fermi_level_with_spin_orbit_per_eV_per_atom": 0.53, "dimensions_of_bonding": 3, "is_polar": false, "nearest_neighbours_Å": {"Cu–Sb": 2.6, "Sb–Sb": 3.16, "Ba–Sb": 3.5}, "neighbours": {"Ba": "8 Sb (4 at 3.50 and 4 at 3.65 Å) and 4 Cu at 3.61 Å [1 more Sb at 4.17 Å]", "Cu": "4 Sb at 2.60 Å, 4 Cu at 3.16 Å and 4 Ba at 3.61 Å", "Sb1": "4 Sb at 3.16 Å and 4 Ba at 3.65 Å", "Sb2": "4 Cu at 2.60 Å and 4 Ba at 3.50 Å [1 more Ba at 4.17 Å]"}, "lowest_mixture_of_other_formulas": [{"formula": "BaCu2Sb2", "space_group": "P4/nmm", "share_of_atoms": 0.625, "formation_energy_eV_per_atom": -0.557, "structure_is_from": "the Materials Project"}, {"formula": "BaSb2", "space_group": "P2_1/m", "share_of_atoms": 0.375, "formation_energy_eV_per_atom": -0.903, "structure_is_from": "the Materials Project"}], "energy_above_that_mixture_meV_per_atom": 54}, "notes_on_the_results": {"notes": ["Another structure of this formula, one from Alexandria in space group Cmcm, lies 42 meV per atom below the crystal. That structure has a formation energy of −0.675 eV per atom and 27.5 Å³ per atom, and is listed with 8 atoms in its primitive cell. On its own mesh of k-points, that structure's gap is zero in r²SCAN+rVV10.", "No lower state came from starting with parallel or opposed spins."], "on_the_method": {"known_error": "On compounds with a large volume per atom in our tests, it missed measured formation enthalpies by 0.06 eV per atom and volumes by 1.7% on average. Its competing phases and elements may have used any of our builds. Put on one zero, their energies agreed within 0.13 meV per atom in nine of ten, but about one magnetic run in fifty ended in another state."}}, "run_times": {"relaxation_and_ground_state": ["The learned potential PET-MAD, first guess at the structure, which DFT may not use (8 atoms): 8 s on 4 vCPUs (AMD EPYC).", "r²SCAN+rVV10 single point, 8 runs (8 atoms): from 9 s (128 k-points, light settings) to 32 s (128 k-points, spin-polarised, light settings) on 4 vCPUs (Intel Xeon), summing to 2.4 min.", "r²SCAN+rVV10 single point, 2 runs (16 atoms, 64 k-points, spin-polarised, light settings): 18 to 24 s each on 16 vCPUs (Intel Xeon).", "r²SCAN+rVV10 relaxation (8 atoms, 196 k-points, 8 steps): 20 s on 16 vCPUs (AMD EPYC).", "r²SCAN+rVV10 single point with band energies (8 atoms, 196 k-points, bands at 121 k-points): 13 s on 16 vCPUs (Intel Xeon).", "r²SCAN+rVV10 single point with density of states (8 atoms, 147 k-points, 1,176-point k-mesh for the density of states): 7 s on 16 vCPUs (Intel Xeon).", "r²SCAN+rVV10+SOC single point with density of states (8 atoms, 147 k-points, 1,176-point k-mesh for the density of states): 33 s on 16 vCPUs (Intel Xeon).", "Together these used 41 vCPU-minutes."]}}